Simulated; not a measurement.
{"formula": "CaGa2S4", "space_group": "Fddd", "property": "point defect", "of": {"defect": "Ca on Ga's site", "site": ["Ga", "32h", 0.0861, 0.3043, 0.2498]}, "method": {"name": "HSE06 supercell at one k-point, with the atoms held where r²SCAN left them after a search in PBEsol, and corrected for its size", "program": "VASP 6.6.1, with our DFT code for the band gap and the permittivities, and pydefect 0.10.1 for the correction", "known_error": "This sort of defect wasn't checked systematically, but donors' levels deeper than 0.1 eV were 0.3 eV from measured ones on average, and anion vacancies' 0.5 eV; it binds localised holes less deeply than our study in r²SCAN, by up to 2 eV in the widest gaps."}, "notes": ["Only the nearest neighbours are listed, so longer bonds may be left out.", "The remaining notes are on the crystal's structure and ground state.", "The gap in r²SCAN is typically 20 to 30% too narrow, by our tests."], "caution": "Some of these results are doubtful; see the notes after them.", "structure": {"origin_choice": 2, "cell": {"a": 12.15, "b": 20.129, "c": 20.23}, "sites": [["Ca", "8a", 0.125, 0.125, 0.125], ["Ca", "8b", 0.125, 0.125, 0.625], ["Ca", "16g", 0.125, 0.125, 0.3728], ["Ga", "32h", 0.0861, 0.3043, 0.2498], ["Ga", "32h", 0.1243, 0.2617, 0.7507], ["S", "32h", 0.0008, 0.3439, 0.4986], ["S", "32h", 0.0015, 0.2502, 0.6653], ["S", "32h", 0.0014, 0.0002, 0.9147], ["S", "32h", 0.0158, 0.0814, 0.7512]], "relaxed_in": "r²SCAN", "starting_structure": "a calculated one from the Materials Project"}, "values": {"host_band_gap_eV": 3.95, "stable_charges": [0, -1], "further_charges_may_be_stable": true, "transition_levels": [{"charges": "0/-1", "above_valence_band_eV": 0.75, "below_conduction_band_eV": 3.2}]}, "ground_state": {"method": "r²SCAN", "program": "our DFT code", "energy_above_hull_meV_per_atom": 0, "magnetic_order": "none"}, "notes_on_the_results": {"notes": ["Charges from +3 to −1 were calculated, in a supercell of 56 atoms whose images lie 11.8 Å apart. There, at one mean-value k-point, away from Γ, VASP relaxed 17 defect structures with PBEsol, and then, with r²SCAN, the best at each charge that the defect held. A relaxation stops, often at its first step in the second functional, once it is predicted to gain under 4 meV more in the first or 8 meV in the second, and that gain is counted. One that runs out of steps may have up to 50 meV left. The size correction (after Kumagai and Oba) uses a static permittivity of 8.9 to 11.3 by axis. Of two sites it is on the one that is lowest at a charge of −1, by 0.17 eV in PBEsol. Its other charges were started only there, and on another site its levels may differ.", "VASP then ran HSE06 on three of the defect's structures and on the perfect cell, with the atoms held. Those are the states that were stable in r²SCAN or might become so, and the hybrid hasn't tested any other charge. The valence-band top is the perfect cell's highest level, moved by r²SCAN's step from its k-point to the true top, and the gap of 4.0 eV is HSE06's by our DFT code.", "As the Fermi level rises through the gap, the defect's charge goes from 0 to −1. (0/−1) lies 0.75 eV above the valence-band top and 3.20 eV below the conduction-band bottom. No positive state was found to be stable in the gap (but no starting structure put a second hole into the first one's distortion).", "Counting from the valence-band top, the study from r²SCAN's energies, in the same gap, has (0/−1) at 1.00 eV. That study's energy at a charge of 0 isn't plain r²SCAN's, whose self-interaction tends to spread a carrier. The trapped hole's energy is taken from its orbital, as calculated in the same structure without that carrier.", "At a charge of −1, it has 5 S at 2.57 to 3.05 Å and 1 Ga at 3.05 Å, where Ga had 4 S at 2.25 to 2.30 Å and 1 Ga at 3.03 Å, and lies 0.5 Å off the site. At a charge of 0, with one unpaired electron and 73% of the atoms' spin on two S, it has 5 S at 2.63 to 2.95 Å and 1 Ga at 3.13 Å, where Ga had 4 S at 2.25 to 2.30 Å and 1 Ga at 3.03 Å, and lies 0.5 Å off the site.", "With self-interaction taken out, the study in r²SCAN traps a hole 1.00 eV from the valence-band top, at a charge of 0. Methods can differ by half an eV or more on such a carrier, even on one structure.", "At a charge of +1, r²SCAN's own state would be stable. It is left out, since this method can't put a further hole's energy on the same footing as the trapped first one's, so the defect may well turn positive.", "HSE06 often makes so wide a gap too narrow, by a few tenths of an eV or, in the widest, by over 2 eV, so levels may lie further from one edge or both than is given, and one just inside the true gap may be missed."]}, "run_times": {"this_property": ["Our DFT code, r²SCAN single point (56 atoms, 2×2×2 k-mesh): 32 s on 4 vCPUs (AMD EPYC).", "Our DFT code, HSE06 single point with band energies (56 atoms, 4 k-points, bands at 4 k-points): 9.2 min on 32 vCPUs (AMD EPYC).", "Our DFT code, r²SCAN single point with band energies (56 atoms, 3×3×3 k-mesh, bands at 4 k-points): 23 s on 16 vCPUs (AMD EPYC).", "Our DFT code, r²SCAN DFPT Γ-point phonons, permittivity and Born charges with their ground state (56 atoms, 2×2×2 k-mesh, further k-points of its own for the field's response): 4.0 min on 16 vCPUs (AMD EPYC).", "pydefect, finite-size charge corrections, 28 runs: 2 to 3 s each on 4 vCPUs, summing to 62 s.", "Its runs, timed or not, include those on the perfect crystal, and the semilocal search for the defect's structures."]}}